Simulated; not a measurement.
{"step": "C2H2* → CHC* + H*", "face": "RhAl(110)", "about": "Part of a network of reactions for the thermal atomic layer deposition of RhAl on itself. The slab was cut from the crystal at rev-vdW-DF2's lattice (a = 2.990 Å), and is 6.4 Å thick, with its lowest 50% of atoms held and Al and Rh outermost. In rev-vdW-DF2 it had the lowest surface energy of 8 endings of 5 low-index faces that aren't polar, each in its smallest cell, at chemical potentials midway between those of the film's equilibria with its two neighbouring solids. In rev-vdW-DF2's tests of this slab with Cl, CO and an adatom, a finer k-mesh than the energies' moved an energy of adsorption by up to 0.04 eV (2.3%), a wider cell (where the site was the same) by 0.009 eV (0.5%), and more held layers by 0.06 eV (3.7%), where the percentages are of those energies' mean size.", "method": "Plane-wave PAW DFT in our DFT code. rev-vdW-DF2 made the structures and vibrations, from starts that learned potentials proposed, and r²SCAN+rVV10, optB88-vdW and RPBE are single points on those structures. optB88-vdW is close kin to rev-vdW-DF2, so their agreement shows little, and RPBE has no dispersion, so it binds large fragments too weakly. A star marks what is adsorbed. Each fragment is alone in its cell on a clean face, where a film that grows is crowded and rough. Energies are electronic, with no zero-point energy unless they say so. The slab is Al32Rh32, with its lowest 32 atoms held, in a cell of 1.01 nm² by 22.5 Å, with a dipole correction. Its k-mesh is 2×2 shifted for structures and 3×3 for energies, which are extrapolated from a Gaussian smearing of 0.2 eV. Each energy had a search for lower electronic states. rev-vdW-DF2's also tested for a magnet, and the other methods have spin only where it found one. Wavenumbers are with the slab held still, so by the reduced mass the stretch of a bond to one of its atoms is too low, by up to about half where that atom is much the lighter. Reactants and products are each at their lowest found, and apart, from runs that aren't among those timed here. Free molecules and solids were relaxed in rev-vdW-DF2 too, in cells and meshes of their own, and each method has one cutoff for them and the slab. Atoms count as bonded within 1.22 times the sum of their covalent radii plus 0.1 Å, and hollows of different stacking aren't told apart.", "search": "The learned potential PET-MAD began 18 scans and 40 guesses with the bonds half made, and refined the lowest, which it also tried at 24 other places. Another learned potential climbed from 32 copies of the lowest tops. DFT tried 3 of the lowest paths, and a lower one may exist. Moves between sites and conformers are taken to be faster than the step. One calculator jumped between all these structures, which is the likely cause of any warning on its trajectory's energy.", "known_errors": ["Against 15 barriers of small molecules on Ru, Rh, Ir and NiAl, derived from measurements (three are those of functionals that match molecular beams, one of them RPBE), the mean absolute error was 0.41 eV (46% of the mean size) in rev-vdW-DF2, 0.50 (55%) in r²SCAN+rVV10, 0.35 (39%) in optB88-vdW and 0.16 (18%) in RPBE. On average rev-vdW-DF2 put the 7 from the gas 0.56 eV (77%) too low, the 5 splittings on the surface 0.29 eV (31%) too low and the 3 recombinations 0.28 eV (22%) too high. In rev-vdW-DF2, 29 differences between them of over 0.2 eV (0.87 on average) were 58% off, and 86% had the right sign. So rev-vdW-DF2 missed our pass mark (0.2 eV and 25%, with differences under 50% off and 85% right in sign). RPBE met it. Trends between faces are barely tested. No measured case had a halogen, a precursor or a large ligand, or was on Mo or a silicide.", "A random 162 steps were searched again on PET-MAD alone, about three times as hard and from another seed. In rev-vdW-DF2 its top was over 0.1 eV lower (about 14% of a typical barrier) in 24, and that much higher in 11. Only 10 of the lower ones were converged saddles that lead to the products, and those were at most 0.5 eV lower.", "As a test of the program alone, VASP made r²SCAN+rVV10 single points on the same structures for 1099 steps of smaller fragments without spin. Its barriers differed from our DFT code's by a mean 0.004 eV (0.6% of their mean size), and by at most 0.03."], "outcome": "The top is a saddle that was converged on DFT's forces, with a negative curvature along its mode. DFT relaxations from its two sides gave the structures before and after it. Those could stop at 0.05 eV/Å, so either may be a shelf and no true minimum.", "top_above_the_reactants_eV": {"rev-vdW-DF2": 1.49, "r²SCAN+rVV10": 1.56, "optB88-vdW": 1.54, "RPBE": 1.53, "range": "0.07 eV, 5% of their mean size (0.07 eV without RPBE)"}, "top_above_the_free_molecule_eV": {"rev-vdW-DF2": -0.89, "r²SCAN+rVV10": -1.11, "optB88-vdW": -0.7, "RPBE": -0.17, "range": "0.94 eV, 131% of their mean size (0.41 eV without RPBE)", "signs": "agree"}, "reaction_energy_eV": {"rev-vdW-DF2": 0.45, "r²SCAN+rVV10": 0.45, "optB88-vdW": 0.48, "RPBE": 0.56, "range": "0.11 eV, 23% of their mean size (0.03 eV without RPBE)", "signs": "agree"}, "rates": {"about": "By transition-state theory, at kT/h over the highest in free energy of the top and the two sides, with no tunnelling, diffusion or count of equivalent paths. Where two fragments meet, a constant is per site, and is to be multiplied by both coverages. The adsorbate's atoms vibrate harmonically on a rigid slab, with imaginary modes and those under 50 cm⁻¹ raised to that, which understates the entropy of what is loosely bound.", "°C": [200, 300, 400], "forward": {"rev-vdW-DF2_zero_point_change_to_the_top_eV": -0.19, "rev-vdW-DF2_prefactor_over_the_top_at_300_°C_per_s": "5.2e+13", "log10_rate_constant_per_s": {"rev-vdW-DF2": [-0.3, 2.3, 4.1], "r²SCAN+rVV10": [-1.1, 1.6, 3.5], "optB88-vdW": [-0.9, 1.8, 3.7], "RPBE": [-0.7, 1.9, 3.8], "range": [0.8, 0.7, 0.6], "range_without_RPBE": [0.8, 0.7, 0.6]}}, "backward": {"rev-vdW-DF2_zero_point_change_to_the_top_eV": -0.02, "rev-vdW-DF2_prefactor_over_the_top_at_300_°C_per_s": "3.1e+13", "log10_rate_constant_per_s": {"rev-vdW-DF2": [2.6, 4.6, 6.0], "r²SCAN+rVV10": [1.9, 4.0, 5.4], "optB88-vdW": [2.3, 4.3, 5.8], "RPBE": [3.3, 5.1, 6.4], "range": [1.4, 1.1, 1.0], "range_without_RPBE": [0.7, 0.6, 0.6]}}, "from_the_gas": {"about": "Of an ideal gas that is trapped at every collision, and then either leaves or takes this step, on 15 sites a nm².", "collisions_per_site_and_s_at_10_Pa": [16000.0, 14000.0, 13000.0], "log10_chance_per_collision": {"rev-vdW-DF2": [0.0, 0.0, 0.0], "r²SCAN+rVV10": [0.0, 0.0, 0.0], "optB88-vdW": [0.0, 0.0, 0.0], "RPBE": [-0.4, -0.7, -0.9], "range": [0.4, 0.7, 0.9], "range_without_RPBE": [0.0, 0.0, 0.0]}}}, "in_rev-vdW-DF2": {"apart": {"C2H2*": "C to 2 Al and 1 Rh (×2)", "CHC*": "C to 1 Al and 2 Rh (×2)", "H*": "H to 1 Al and 2 Rh"}, "along_the_path": {"before": {"eV_against_the_top_on_the_structures_mesh": -0.96, "parting_C3–H4_Å": 1.1, "bonded": "C to 1 Al and 1 Rh; C to 2 Rh"}, "top": {"eV_against_the_top_on_the_structures_mesh": 0.0, "parting_C3–H4_Å": 1.58, "bonded": "C to 1 Al and 1 Rh; C to 1 Al and 2 Rh; H to 1 Rh"}, "after": {"eV_against_the_top_on_the_structures_mesh": -0.65, "parting_C3–H4_Å": 3.03, "bonded": "C to 1 Al and 1 Rh; C to 1 Al and 2 Rh; H to 1 Al and 2 Rh"}}, "at_the_top": {"bonds_to_the_slab_Å": {"C1–Rh(s)": [2.27], "C1–Al(s)": [2.5], "C3–Rh(s)": [1.95, 2.26], "C3–Al(s)": [2.19], "H4–Rh(s)": [1.66]}, "own_bonds_Å": {"C1–H2": 1.08, "C1–C3": 1.28}, "bader_charge_e": -0.7, "bader_charges_e": {"C1": -0.29, "H2": 0.15, "C3": -0.57, "H4": 0.02}, "work_function_eV": {"clean": 5.05, "with_it": 4.59}, "d_band_centre_of_the_bonded_atoms_when_clean_eV": -1.61, "largest_move_of_a_slab_atom_Å": 0.19, "wavenumbers_cm-1": "865i 107 231 277 342 376 467 609 751 1662 1769 3212", "structure_Å": "C1 0.00 0.00 1.88; H2 -0.58 -0.20 2.77; C3 0.93 0.69 1.32; H4 2.37 1.25 1.63; Al(s) -0.60 1.56 0.01; Rh(s) 0.50 -1.03 -0.08; Rh(s) 2.15 1.44 0.00"}}, "notes": ["No barrier was sought between the gas and its adsorbed state."], "run_times": ["a search for a fragment's poses with the learned potential PET-MAD (68 atoms): 132 s on 16 vCPUs (Intel Xeon).", "a search for a step's saddles with the learned potential PET-MAD (68 atoms): 306 s on 16 vCPUs (Intel Xeon).", "rev-vdW-DF2 search for a saddle and its ends in our DFT code, with the learned potential PET-MAD choosing the steps (68 atoms): 379 s on 16 vCPUs (AMD EPYC).", "rev-vdW-DF2 relaxation of a slab in our DFT code (64 atoms): 21 s on 16 vCPUs (AMD EPYC).", "rev-vdW-DF2 single point on a slab in our DFT code, with a search for lower electronic states, 3 runs (64 to 68 atoms): 12 to 158 s each on 16 vCPUs (AMD EPYC).", "r²SCAN+rVV10 single point on a slab in our DFT code, with a search for lower electronic states, 2 runs (64 to 68 atoms): 55 to 92 s each on 16 vCPUs (AMD EPYC).", "optB88-vdW single point on a slab in our DFT code, with a search for lower electronic states, 2 runs (64 to 68 atoms): 19 to 31 s each on 16 vCPUs (AMD EPYC).", "RPBE single point on a slab in our DFT code, with a search for lower electronic states, 2 runs (64 to 68 atoms): 16 to 21 s each on 16 vCPUs (AMD EPYC).", "searches for saddles and their ends with a learned potential, and not DFT (68 atoms): 5 s on one shared H100.", "rev-vdW-DF2 force constants of an adsorbate by finite differences in our DFT code (68 atoms): 205 s on 16 vCPUs (AMD EPYC)."]}